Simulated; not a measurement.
{"formula": "LiAgPb2Br6", "space_group": "R3", "property": "refractive index and optical absorption", "method": {"name": "r²SCAN+rVV10 by independent particles, moved to HSE06's gap, without excitons, local fields, phonons or spin–orbit coupling", "program": "dft", "known_error": "In our tests on 54 crystals with direct gaps over 1.2 eV, it missed the refractive index measured below the gap by 3% on average, while Abbe numbers were about a quarter too high, and absorption near the edge was often only half the measured."}, "notes": ["If p, d or f levels of Pb form a band edge, spin–orbit coupling mixes them, which can brighten a weak or forbidden transition, though not one that parity forbids.", "The onsets share the error of HSE06's gap. In our tests on 56 compounds of Tl, Pb or Bi, HSE06 without spin–orbit coupling missed the measured gap by 0.5 eV on average, and was usually too wide.", "If this is a halide perovskite, its gap with the coupling is far too narrow: in our tests by 0.5 eV with germanium, and in static cubic cells by 1.1 to 2.1 with tin and 1.5 with lead.", "Coordinates of k are in the reciprocal axes of the conventional cell.", "The remaining notes are on the crystal's structure and ground state.", "r²SCAN+rVV10 puts Cu's and Ag's filled d levels too high, so such a compound's gap is typically 1 to 2 eV too narrow, and can close.", "With spin–orbit coupling a gap in r²SCAN+rVV10 is usually too narrow, so it needn't be nearer the real one than the gap without."], "caution": "Some of these results are doubtful; see the notes after them.", "values": {"refractive_index_at_long_wavelengths": 2.12, "electronic_permittivity": 4.49, "refractive_index_at_589_nm": 2.21, "refractive_index_at_589_nm_by_polarisation": {"across c": 2.22, "along c": 2.17}, "birefringence_at_long_wavelengths": 0.043, "birefringence_at_589_nm": 0.052, "abbe_number": 17, "onset_of_direct_absorption_at_1_per_μm_eV": 4.09, "onset_above_band_gap_eV": 0.03, "onset_of_direct_absorption_at_10_per_μm_eV": 4.19, "direct_absorption_at_589_nm_per_μm": 0, "efficiency_of_an_ideal_solar_cell_0.5_μm_thick_by_direct_absorption_percent": 0.0}, "structure": {"cell": {"a": 7.341, "c": 19.307}, "sites": [["Li", "3a", 0, 0, 0], ["Ag", "3a", 0, 0, 0.4992], ["Pb", "3a", 0, 0, 0.1979], ["Pb", "3a", 0, 0, 0.6947], ["Br", "9b", -0.0015, 0.616, 0.2602], ["Br", "9b", 0.0176, 0.3892, 0.7578]], "relaxed_in": "r²SCAN+rVV10", "starting_structure": "a calculated one from the Alexandria database"}, "ground_state": {"method": "r²SCAN+rVV10", "program": "dft", "energy_above_hull_meV_per_atom": 35, "magnetic_order": "none"}, "notes_on_the_results": {"notes": ["Every transition is moved up by 0.73 eV, which makes the least direct gap 4.09 eV, as in HSE06. The band gap in HSE06 is 4.06 eV, and without phonons nothing is absorbed between the two.", "The transition across r²SCAN+rVV10's least direct gap, at a point near k = (0.36, −0.31, 0.46), is weak: its Kane energy 2|p|²/m is 0.22 eV, as a mean over polarisations (0.33 across c and 0.01 along c). The first transition at that point whose mean Kane energy is 1 eV or more lies 0.85 eV higher.", "The polarisations' onsets lie close together: their spread, from where one reaches 1 per μm to where all do, is 0.02 eV.", "Up to 11 eV, the mean ε₂, smoothed by 0.1 eV, has peaks of 4.7 at 4.9 eV, 7.8 at 5.7 eV and 4.4 at 7.9 eV.", "Spin–orbit coupling, which is left out, narrows the least direct gap by 0.98 eV, and may move the onsets by as much. A solar cell's efficiency could be far from this one."]}, "run_times": {"this_property": ["HSE06 single point with band energies (10 atoms, 16 k-points, bands at 6 k-points): 20 s on 16 vCPUs (Intel Xeon).", "r²SCAN+rVV10 single point with independent-particle optics (10 atoms, 4×4×4 k-mesh, 99 bands, k·p interpolation between the k-points): 44 s on 4 vCPUs (Intel Xeon).", "r²SCAN+rVV10 single point with independent-particle optics (10 atoms, 4×4×4 k-mesh, 1 k-point for the optics, 23 empty bands): 49 s on 4 vCPUs (Intel Xeon).", "Together these used 12 vCPU-minutes."]}}